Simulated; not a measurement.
{"formula": "C10H17N3O6", "space_group": "P-1", "property": "orbital make-up of the electronic states", "method": {"name": "r²SCAN+rVV10, with Löwdin's projections of the states", "program": "our DFT code", "known_error": "In our tests on 61 crystals, our DFT code and VASP agreed within 0.05 eV on a centre and 1 point on a share nine times in ten, but another choice of orbitals often changes a share by 10 to 60% of itself, and typically moves a centre by 0.1 eV, or by 0.3 for an early metal's d and 0.7 for a metal's p."}, "notes": ["Our DFT code projects the states on free atoms' orbitals, made orthogonal by Löwdin's method, and our own script averages over energy, so counts and shares are approximate.", "A shell's centre is the mean energy of the middle 80% of its filled states, over all its element's atoms, and its marks are the means around their 10% and 90% points. Its count includes its share of the bonds, so a formally empty shell has one too.", "What a shell has below the lowest energy that is counted, as in the 2s bands of N, O and F, is left out, so its count can be short.", "Energies are from the valence-band top, and states are counted down to −12 eV. A shell may have gaps between its marks, so its centre is a mean and needn't be a level. Weight in a distant band can pull a mark far out, and the centre too.", "The shares of the highest filled and the lowest empty state are means over any states that are degenerate with them. Those within 0.3 eV can differ, since a flatter band nearby can outweigh that state.", "The rest of the states lies in shells that aren't named, such as most elements' outer s, or in no orbital, as between the atoms."], "caution": "The crystal's structure or ground state is in some doubt; see the notes after the results.", "values": {"filled_shells": {"C 2p": {"electrons_per_atom": 2.8, "centre_eV": -5.67, "lower_mark_eV": -9.5, "upper_mark_eV": -2.3}, "H 1s": {"electrons_per_atom": 0.6, "centre_eV": -6.02, "lower_mark_eV": -9.8, "upper_mark_eV": -4.5}, "O 2p": {"electrons_per_atom": 4.6, "centre_eV": -3.97, "lower_mark_eV": -8.7, "upper_mark_eV": -1.3}, "N 2p": {"electrons_per_atom": 2.0, "centre_eV": -7.89, "lower_mark_eV": -9.1, "upper_mark_eV": -4.7}}, "shares_within_0.3_eV_of_the_valence_band_top_percent": {"C 2p": 66, "O 2p": 32, "N 2p": 1, "the rest": 1}, "shares_within_0.3_eV_of_the_conduction_band_bottom_percent": {"O 2p": 47, "C 2p": 26, "N 2p": 24, "the rest": 3}, "shares_of_the_highest_filled_state_percent": {"C 2p": 68, "O 2p": 29, "N 2p": 1, "the rest": 1}, "shares_of_the_lowest_empty_state_percent": {"O 2p": 46, "C 2p": 26, "N 2p": 24, "H 1s": 1, "the rest": 3}}, "structure": {"cell": {"a": 6.508, "b": 9.554, "c": 11.487, "alpha": 105.16, "beta": 105.94, "gamma": 102.13}, "sites": [["C", "2i", 0.0819, 0.2281, 0.4193], ["C", "2i", 0.1937, 0.4088, 0.9277], ["C", "2i", 0.217, 0.315, 0.0084], ["C", "2i", 0.2195, 0.8689, 0.7896], ["C", "2i", 0.2504, 0.6861, 0.6058], ["C", "2i", 0.2547, 0.5678, 0.9791], ["C", "2i", 0.278, 0.9452, 0.6118], ["C", "2i", 0.2988, 0.3992, 0.1433], ["C", "2i", 0.3336, 0.644, 0.1096], ["C", "2i", 0.3508, 0.5544, 0.1887], ["H", "2i", 0.1146, 0.257, 0.5222], ["H", "2i", 0.1422, 0.1335, 0.3832], ["H", "2i", 0.1605, 0.3267, 0.3987], ["H", "2i", 0.1103, 0.9594, 0.1361], ["H", "2i", 0.1208, 0.7793, 0.812], ["H", "2i", 0.185, 0.598, 0.6414], ["H", "2i", 0.1747, 0.9727, 0.8188], ["H", "2i", 0.2166, 0.0868, 0.0935], ["H", "2i", 0.1942, 0.645, 0.5013], ["H", "2i", 0.2375, 0.6302, 0.9128], ["H", "2i", 0.2136, 0.0398, 0.6406], ["H", "2i", 0.2407, 0.9051, 0.5082], ["H", "2i", 0.3147, 0.3356, 0.2088], ["H", "2i", 0.3988, 0.8907, 0.8353], ["H", "2i", 0.3787, 0.7666, 0.1493], ["H", "2i", 0.4326, 0.7266, 0.646], ["H", "2i", 0.4573, 0.9773, 0.6635], ["O", "2i", 0.0564, 0.2025, 0.7399], ["O", "2i", 0.0675, 0.4252, 0.7254], ["O", "2i", 0.1701, 0.1718, 0.9701], ["O", "2i", 0.2452, 0.0451, 0.1639], ["O", "2i", 0.4595, 0.5515, 0.3973], ["O", "2i", 0.4499, 0.7658, 0.37], ["N", "2i", 0.102, 0.3414, 0.791], ["N", "2i", 0.1658, 0.8176, 0.6472], ["N", "2i", 0.4255, 0.6291, 0.3285]], "relaxed_in": "r²SCAN+rVV10", "starting_structure": "a measured one from the Crystallography Open Database"}, "ground_state": {"method": "r²SCAN+rVV10", "program": "our DFT code", "energy_above_hull_meV_per_atom": 366, "magnetic_order": "none"}, "notes_on_the_results": {"notes": ["The remaining notes are on the crystal's structure and ground state.", "Its volume ends 8% smaller than in the measured structure from which it began. The calculation leaves out thermal and zero-point expansion.", "In our tests on crystals of molecules, so narrow a gap in r²SCAN+rVV10 was typically 25 to 40% narrower than HSE06's, which may itself be too narrow."]}, "run_times": {"this_property": ["Our DFT code, r²SCAN+rVV10 single point with density of states (72 atoms, 45 k-points, 420-point k-mesh for the density of states): 4.9 min on 16 vCPUs (Intel Xeon)."]}}